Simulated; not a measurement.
{"formula": "K2Zn(NH2)4", "space_group": "P-1", "property": "effective masses", "method": {"name": "r²SCAN without spin–orbit coupling or phonons, as the bare bands' conductivity masses, averaged over each edge's carriers at 300 K", "program": "The DFT code and BoltzTraP2 26.3.1", "known_error": "In our tests against HSE06 with spin–orbit coupling, r²SCAN's mean masses were 8% off for the electrons of 12 semiconductors and 13% off for the holes of nine, which were mostly too light."}, "notes": ["A carrier's mass is the harmonic mean over directions.", "The distance to the next band is the least at one k-point, among the states within 0.1 eV of the edge.", "The remaining notes are on the crystal's structure and ground state.", "The gap in r²SCAN is typically 20 to 30% too narrow, by our tests."], "values": {"electron_mass_mₑ": 0.46, "electron_masses_by_direction_mₑ": {"at 17° from b": 0.43, "at 16° from [1−11]": 0.44, "at 19° from [10−1]": 0.5}, "electron_density_of_states_mass_mₑ": 0.45, "effective_density_of_conduction_states_at_300_K_per_cm3": 7.5e+18, "conduction_bottom_at": "Γ", "distance_to_the_next_conduction_band_eV": 2.31, "hole_mass_mₑ": 2.0, "hole_masses_by_direction_mₑ": {"at 11° from the normal to the ac plane": 0.81, "at 17° from [10−1]": 4.9, "at 13° from [101]": 15}, "hole_density_of_states_mass_mₑ": 3.1, "effective_density_of_valence_states_at_300_K_per_cm3": 1.3e+20, "valence_top_at": "Γ", "distance_to_the_next_valence_band_eV": 0.05}, "structure": {"cell": {"a": 6.688, "b": 7.427, "c": 7.888, "alpha": 72.67, "beta": 84.77, "gamma": 63.98}, "sites": [["K", "2i", 0.2036, 0.0639, 0.3203], ["K", "2i", 0.2499, 0.0026, 0.8654], ["Zn", "2i", 0.2845, 0.6003, 0.2306], ["N", "2i", 0.0744, 0.7262, 0.415], ["N", "2i", 0.0986, 0.694, 0.0024], ["N", "2i", 0.4601, 0.2812, 0.3323], ["N", "2i", 0.5039, 0.7343, 0.1812], ["H", "2i", 0.0311, 0.344, 0.5549], ["H", "2i", -0.0027, 0.6196, 0.0349], ["H", "2i", 0.1784, 0.6537, 0.5262], ["H", "2i", 0.2086, 0.6141, 0.9226], ["H", "2i", 0.3886, 0.3484, 0.7098], ["H", "2i", 0.3843, 0.7308, 0.6517], ["H", "2i", 0.4115, 0.2531, 0.4604], ["H", "2i", 0.3995, 0.317, 0.9179]], "relaxed_in": "r²SCAN", "starting_structure": "a calculated one from the Materials Project"}, "ground_state": {"method": "r²SCAN", "program": "dft", "energy_above_hull_meV_per_atom": 0, "magnetic_order": "none"}, "run_times": {"this_property": ["r²SCAN single point with band energies, 5 runs (30 atoms, 36 k-points): from 10 s (bands at 92 k-points) to 19 s (bands at 320 k-points) on 16 vCPUs (AMD EPYC), summing to 77 s.", "BoltzTraP2, band interpolation and Boltzmann transport (30 atoms, 3 bands, 631 irreducible k-points): 6 s on 4 vCPUs (Intel Xeon).", "Together these used 21 vCPU-minutes."]}}